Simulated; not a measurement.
{"fragment": "CH3C(CH)NC(CH3)N", "formula": "C5H7N2", "face": "NiAl(110)", "about": "Part of a network of reactions for the thermal atomic layer deposition of NiAl on itself. The slab was cut from the crystal at rev-vdW-DF2's lattice (a = 2.881 Å), and is 6.2 Å thick, with its lowest 50% of atoms held and Al and Ni outermost. In rev-vdW-DF2 it had the lowest surface energy of 8 endings of 5 low-index faces that aren't polar, each in its smallest cell, at chemical potentials midway between those of the film's equilibria with its two neighbouring solids. In rev-vdW-DF2's tests of this slab with Cl, CO and an adatom, a finer k-mesh than the energies' moved an energy of adsorption by up to 0.02 eV (1.2%), a wider cell (where the site was the same) by 0.01 eV (1.1%), and more held layers by 0.04 eV (2.9%), where the percentages are of those energies' mean size.", "method": "Plane-wave PAW DFT. rev-vdW-DF2 made the structures and vibrations, from starts that learned potentials proposed, and r²SCAN+rVV10, optB88-vdW and RPBE are single points on those structures. optB88-vdW is close kin to rev-vdW-DF2, so their agreement shows little, and RPBE has no dispersion, so it binds large fragments too weakly. A star marks what is adsorbed. Each fragment is alone in its cell on a clean face, where a film that grows is crowded and rough. Energies are electronic, with no zero-point energy unless they say so. The slab is Al32Ni32, with its lowest 32 atoms held, in a cell of 0.94 nm² by 25 Å, with a dipole correction. Its k-mesh is 2×2 shifted for structures and 3×3 for energies, which are extrapolated from a Gaussian smearing of 0.2 eV. Each energy had a search for lower electronic states. rev-vdW-DF2's also tested for a magnet, and the other methods have spin only where it found one. Free molecules and solids were relaxed in rev-vdW-DF2 too, in cells and meshes of their own, and each method has one cutoff for them and the slab. Atoms count as bonded within 1.22 times the sum of their covalent radii plus 0.1 Å, and hollows of different stacking aren't told apart. Wavenumbers are with the slab held still, so by the reduced mass the stretch of a bond to one of its atoms is too low, by up to about half where that atom is much the lighter.", "search": "The learned potential PET-MAD relaxed 112 starts, which were made by docking it at random sites. It then tried 96 changes to the lowest. Another learned potential relaxed 144 more starts. DFT relaxed 5 of the proposed structures.", "known_errors": ["Against 9 binding energies of H, O and small molecules on Ru, Rh and Ir, derived from measurements, the mean absolute error was 0.33 eV (29% of the mean size) in rev-vdW-DF2, 0.49 (43%) in r²SCAN+rVV10, 0.33 (29%) in optB88-vdW and 0.29 (25%) in RPBE. In rev-vdW-DF2, all of them were too strong. RPBE's error is mostly that of NH₃ and two alkanes, which it binds too weakly or not at all. In rev-vdW-DF2, 7 differences between them of over 0.2 eV (0.61 on average) were 25% off, and 100% had the right sign. So rev-vdW-DF2 missed our pass mark (0.2 eV and 25%, with differences under 50% off and 85% right in sign). Trends between faces are barely tested. No measured case had a halogen, a precursor or a large ligand, or was on Mo or a compound.", "A random 75 early fragments were searched again, about three times as hard and from another seed. In rev-vdW-DF2 that found a state over 0.1 eV lower (3% of a mean formation energy) in 6 of them, by at most 0.8 eV. The larger ones among them had had about 50 to 65 starts on PET-MAD, where later ones have 112."], "first_starts_that_became_something_else_on_PET-MAD": {"cyclo[C(CH3)CHNC(CH3)N]*": 5, "cyclo[C(CH3)(N)CHC(CH3)N]*": 1, "cyclo[C(CH3)CHN(C(CH3)(N))]*": 1}, "formation_energy_eV": {"reaction": "5 CH4(g) + 2 NH3(g) → CH3C(CH)NC(CH3)N* + 9.5 H2(g)", "rev-vdW-DF2": 5.08, "r²SCAN+rVV10": 5.68, "optB88-vdW": 4.94, "RPBE": 7.53, "range": "2.59 eV, 45% of their mean size (0.74 eV without RPBE)", "signs": "agree"}, "in_rev-vdW-DF2": {"bonded": "C to 1 Al and 1 Ni; N to 1 Al; C to 1 Ni; N to 1 Al and 2 Ni", "bonds_to_the_slab_Å": {"C1–Ni(s)": [1.98], "C1–Al(s)": [2.21], "N8–Al(s)": [1.95], "C9–Ni(s)": [2.27], "N14–Al(s)": [1.88], "N14–Ni(s)": [1.95, 2.15]}, "own_bonds_Å": {"C1–C3": 1.39, "C3–C4": 1.51, "C3–N8": 1.39, "N8–C9": 1.39, "C9–C10": 1.51, "C9–N14": 1.34}, "bader_charge_e": -2.03, "bader_charges_e": {"C1": -0.61, "C3": 0.37, "C4": 0.03, "N8": -1.36, "C9": 0.86, "C10": 0.03, "N14": -1.48}, "work_function_eV": {"clean": 4.89, "with_it": 3.86}, "d_band_centre_of_the_bonded_atoms_when_clean_eV": -1.53, "largest_move_of_a_slab_atom_Å": 0.18, "poses_and_their_eV_above_it_on_the_structures_mesh": [["C to 1 Al and 1 Ni; N to 1 Al; C to 1 Ni; N to 1 Al and 2 Ni", 0.0], ["C to 1 Al and 1 Ni; N to 1 Al; N to 1 Al and 2 Ni", 0.16], ["C to 1 Al and 1 Ni; C to 1 Ni (×2); N to 1 Al and 1 Ni; N to 2 Al and 1 Ni", 0.17], ["C to 2 Ni; N to 1 Al; C to 1 Ni; N to 1 Al and 2 Ni", 0.25], ["C to 1 Al and 1 Ni; C to 1 Ni (×2); N to 1 Al and 1 Ni; N to 1 Al and 2 Ni", 0.32]], "structure_Å": "C1 0.00 0.00 1.62; H2 -0.14 0.93 2.19; C3 0.41 -1.06 2.42; C4 0.62 -0.88 3.90; H5 1.58 -0.40 4.13; H6 0.57 -1.84 4.44; H7 -0.17 -0.22 4.30; N8 0.58 -2.29 1.81; C9 1.76 -3.01 1.87; C10 2.77 -2.83 2.97; H11 2.37 -3.23 3.92; H12 3.68 -3.38 2.72; H13 3.03 -1.77 3.12; N14 1.89 -4.04 1.02; Al(s) 1.54 -0.04 0.04; Ni(s) -0.97 -0.02 -0.10; Al(s) -0.27 -2.45 0.06; Ni(s) 2.49 -2.34 -0.17; Al(s) 3.27 -4.85 0.05; Ni(s) 0.55 -4.84 -0.15"}, "run_times": ["a search for a fragment's poses with the learned potential PET-MAD (78 atoms): 453 s on 16 vCPUs (AMD EPYC).", "relaxations with a learned potential, and not DFT (78 atoms): 26 s on one shared H100.", "rev-vdW-DF2 relaxation of a slab, 6 runs (64 to 78 atoms): 23 to 249 s each on 16 vCPUs (AMD EPYC, Intel Xeon).", "rev-vdW-DF2 single point on a slab, with a search for lower electronic states, 3 runs (64 to 78 atoms): 12 to 314 s each on 16 vCPUs (AMD EPYC).", "r²SCAN+rVV10 single point on a slab, with a search for lower electronic states, 2 runs (64 to 78 atoms): 68 to 189 s each on 16 vCPUs (AMD EPYC, Intel Xeon).", "optB88-vdW single point on a slab, with a search for lower electronic states, 2 runs (64 to 78 atoms): 25 to 55 s each on 16 vCPUs (AMD EPYC, Intel Xeon).", "RPBE single point on a slab, with a search for lower electronic states, 2 runs (64 to 78 atoms): 17 to 30 s each on 16 vCPUs (AMD EPYC).", "rev-vdW-DF2 force constants of an adsorbate by finite differences in the DFT code, 3 runs (78 atoms): 239 to 619 s each on 16 vCPUs (AMD EPYC, Intel Xeon)."]}